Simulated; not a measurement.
{"formula": "Ca2Pt2Zn", "space_group": "C2/c", "property": "orbital make-up of the electronic states", "method": {"name": "r²SCAN, with Löwdin's projections of the states", "program": "our DFT code", "known_error": "In our tests on 61 crystals, our DFT code and VASP agreed within 0.05 eV on a centre and 1 point on a share nine times in ten, but another choice of orbitals often changes a share by 10 to 60% of itself, and typically moves a centre by 0.1 eV, or by 0.3 for an early metal's d and 0.7 for a metal's p."}, "notes": ["Our DFT code projects the states on free atoms' orbitals, made orthogonal by Löwdin's method, and our own script averages over energy, so counts and shares are approximate.", "A shell's centre is the mean energy of the middle 80% of its filled states, over all its element's atoms, and its marks are the means around their 10% and 90% points. Its count includes its share of the bonds, so a formally empty shell has one too.", "In our tests against measurement (in arXiv:1505.05245 and arXiv:2007.11150), r²SCAN put the d states of Zn and Cd 1.6 to 3.2 eV too high.", "Energies are from the Fermi level, and states are counted down to −12 eV, or −17 for Zn 3d. A shell may have gaps between its marks, so its centre is a mean and needn't be a level. Weight in a distant band can pull a mark far out, and the centre too.", "Densities of states are of both spins, and are converged to about 5%, except beside narrow peaks and in dips. Those at the Fermi level are averaged over about 0.1 eV, so beside a steep edge they take in its tail.", "The empty d shell of Ca is projected on for the shares, and not for the counts.", "The d shell of Ca is wide enough to take in part of the neighbours' states, so its weight at the Fermi level can be too high.", "These states are calculated without spin–orbit coupling, which would split Pt 5d."], "caution": "Some of these results are doubtful; see the notes after them.", "values": {"filled_shells": {"Pt 5d": {"electrons_per_atom": 9.4, "centre_eV": -3.17, "lower_mark_eV": -4.5, "upper_mark_eV": -1.9}, "Zn 3d": {"electrons_per_atom": 10.0, "centre_eV": -7.25, "lower_mark_eV": -7.4, "upper_mark_eV": -6.8}}, "states_at_the_fermi_level_per_eV_per_atom": 0.34, "mean_states_per_eV_per_atom_in_ranges_from_the_fermi_level": {"−1.5 to 0 eV": 0.34, "−0.3 to 0 eV": 0.34, "0 to 0.3 eV": 0.34, "0 to 1.5 eV": 0.47}, "shares_at_the_fermi_level_percent": {"Ca 3d": 28, "Pt 5d": 17, "Zn 3d": 1, "the rest": 54}, "states_at_the_fermi_level_per_eV_per_atom_of_its_element": {"Ca 3d": 0.24, "Pt 5d": 0.14, "Zn 3d": 0.009}}, "structure": {"cell": {"a": 9.855, "b": 5.582, "c": 7.882, "beta": 103.63}, "sites": [["Ca", "8f", 0.1495, 0.1392, 0.1489], ["Pt", "8f", 0.132, 0.3623, 0.5077], ["Zn", "4e", 0, 0.6195, 0.25]], "relaxed_in": "r²SCAN", "starting_structure": "a calculated one from the Alexandria database"}, "ground_state": {"method": "r²SCAN", "program": "our DFT code", "energy_above_hull_meV_per_atom": 8, "magnetic_order": "none"}, "notes_on_the_results": {"notes": ["Within 1.5 eV of the Fermi level the density of states, per eV and atom and averaged over about 0.1 eV, is highest (0.63) at +1.25 eV. Within 1.5 eV of the Fermi level it is lowest (0.31) at −1.30 eV.", "The rest of the states lies in shells that aren't named, such as most elements' outer s, or in no orbital, as between the atoms. At the Fermi level it is so large that the named shells are a poor description. Most metals' empty p shells aren't projected on, so their neighbours' counts and shares take in part of that weight.", "The remaining notes are on the crystal's structure and ground state.", "The crystal lies 8 meV per atom above another structure of this formula, one built by analogy with a form of Ca₂MgPt₂, in space group Immm."]}, "run_times": {"this_property": ["Our DFT code, r²SCAN single point with density of states, 2 runs (10 atoms, 320 k-points, 1,764-point k-mesh for the density of states): 40 to 56 s each on 16 vCPUs (AMD EPYC).", "Of these, the runs added for the analysis of the shells (methods run: r²SCAN) used 11 vCPU-minutes.", "Of these, the runs added for the analysis of the Fermi level (methods run: r²SCAN) used 15 vCPU-minutes.", "A calculation may also rest on runs that weren't added for it."]}}